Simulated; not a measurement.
{"formula": "FeAl3Si2", "space_group": "Pbcn", "property": "electric field gradients and quadrupole couplings", "method": {"name": "r²SCAN", "program": "dft", "known_error": "In our tests on 74 crystals, 83 quadrupole couplings of various elements lay typically 10% from the measured ones, and within 25% four times in five, though small ones can be far off."}, "notes": ["The gradients are for atoms at rest. Vzz is the tensor's principal value of largest size. A coupling is the size of eQVzz/h, for the isotope's tabulated quadrupole moment Q (Stone, IAEA, INDC(NDS)-0833, 2021). A site's number counts its element's sites in the structure's order.", "The remaining notes are on the crystal's structure and ground state.", "r²SCAN puts the magnetic metals Cr, Fe and Co too low in energy beside many of their compounds, so one that has been made can seem unstable, most of all where that element is among its competing phases."], "caution": "Some of these results are doubtful; see the notes after them.", "structure": {"cell": {"a": 6.021, "b": 6.025, "c": 9.408}, "sites": [["Fe", "4c", 0, 0.0118, 0.25], ["Al", "4a", 0, 0, 0], ["Al", "8d", 0.1397, 0.3675, 0.1366], ["Si", "8d", 0.1637, 0.3274, 0.8451]], "relaxed_in": "r²SCAN", "starting_structure": "a calculated one from the Materials Project"}, "values": {"sites": {"Fe": {"Vzz_1e21_V_per_m2": 0.97, "asymmetry": 0.5}, "Al1": {"Vzz_1e21_V_per_m2": -4.98, "asymmetry": 0.05, "Vzz_axis": "towards a neighbouring Fe", "isotope": "27Al", "quadrupole_coupling_size_MHz": 17.7, "highest_NQR_line_MHz": 5.3}, "Al2": {"Vzz_1e21_V_per_m2": -1.58, "asymmetry": 0.23, "Vzz_axis": "at 30° to its shortest bond (to Fe)", "isotope": "27Al", "quadrupole_coupling_size_MHz": 5.59, "highest_NQR_line_MHz": 1.66}, "Si": {"Vzz_1e21_V_per_m2": 2.79, "asymmetry": 0.22}}}, "ground_state": {"method": "r²SCAN", "program": "dft", "energy_above_hull_meV_per_atom": 16, "magnetic_order": "none"}, "notes_on_the_results": {"notes": ["By Löwdin's projections, Al1's p orbital along the axis of Vzz holds 0.86 electrons, and the two across it 0.63 each on average; Al2's p orbital along the axis of Vzz holds 0.75 electrons, and the two across it 0.66 each on average. These counts move charge from anions to cations, so they compare only between sites with like neighbours, and to about 0.03 electron. They can explain a change of tens of percent in a gradient, but no smaller one.", "At Fe and Si, a coarser mesh of k-points may change the gradient by up to a quarter, or by 0.04 × 10²¹ V/m² where it is small."]}, "run_times": {"this_property": ["r²SCAN single point with electric field gradients, 2 runs (24 atoms): 10 s (280 k-points) and 20 s (560 k-points) on 16 vCPUs (AMD EPYC).", "r²SCAN single point (24 atoms, 280 k-points): 18 s on 16 vCPUs (AMD EPYC).", "Together these used 13 vCPU-minutes."]}}